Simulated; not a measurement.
{"formula": "CsAg2Sc3Se6", "space_group": "C2/m", "property": "relaxed structure and formation energy", "method": {"name": "r²SCAN+rVV10", "program": "dft"}, "notes": ["A learned potential took the relaxation's first steps, and DFT finished it. No distortion of lower symmetry was looked for, except any that an order of spins or orbitals brings, so the crystal may be unstable against one.", "The hull is built from a list of measured and predicted phases of these elements, in the same method. Most of those were relaxed by a learned potential and then loosely by DFT, which in a few left the potential's cell as it was.", "In our tests the cohesive energies of 22 transition metals missed by 0.4 eV per atom on average, and a compound carries its elements' errors in proportion.", "A label such as Sc1 counts that element's sites, in the structure's order.", "The formation energy is relative to bcc Cs, fcc Ag, hcp Sc (ferromagnetic in r²SCAN+rVV10, unlike the real metal; the moments lower that metal by about 40 meV per Sc atom) and trigonal Se.", "Our list of phases has no other structure of this formula, so none was compared.", "r²SCAN+rVV10 puts Cu's and Ag's filled d levels too high, so such a compound's gap is typically 0.6 to 1.1 eV too narrow, and can close."], "structure": {"cell": {"a": 16.432, "b": 3.926, "c": 10.2, "beta": 110.6}, "sites": [["Cs", "2a", 0, 0, 0], ["Ag", "4i", 0.3033, 0, 0.0821], ["Sc", "2c", 0, 0, 0.5], ["Sc", "4i", 0.285, 0, 0.3627], ["Se", "4i", 0.1479, 0, 0.448], ["Se", "4i", 0.2973, 0, 0.8253], ["Se", "4i", 0.4378, 0, 0.3092]], "relaxed_in": "r²SCAN+rVV10", "before_relaxation": {"source": "a calculated one, made by putting other elements into a structure from the Materials Project or the Crystallography Open Database and relaxing it with the learned potential PET-OMat", "space_group": "C2/m", "cell": {"a": 16.631, "b": 4, "c": 10.32, "beta": 110.78}, "sites": [["Cs", "2a", 0, 0, 0], ["Ag", "4i", 0.303, 0, 0.0836], ["Sc", "2c", 0, 0, 0.5], ["Sc", "4i", 0.2853, 0, 0.3629], ["Se", "4i", 0.1485, 0, 0.4497], ["Se", "4i", 0.296, 0, 0.8261], ["Se", "4i", 0.4371, 0, 0.3118]]}}, "values": {"formation_energy_eV_per_atom": -1.487, "energy_above_hull_meV_per_atom": 21, "cohesive_energy_eV_per_atom": 4.48, "band_gap_eV": 1.29, "gap_is_direct": false, "least_direct_gap_eV": 1.43, "density_g_per_cm3": 5.16, "volume_Å3_per_atom": 25.66, "magnetic_order": "none", "dimensions_of_bonding": 3, "is_polar": false, "nearest_neighbours_Å": {"Ag–Se": 2.58, "Sc–Se": 2.66, "Cs–Se": 3.73}, "neighbours": {"Cs": "10 Se (4 at 3.73, 4 at 4.14 and 2 at 4.36 Å), 2 Cs at 3.93 Å and 4 Ag at 4.11 Å", "Ag": "4 Se (1 at 2.58, 1 at 2.59 and 2 at 2.93 Å), 2 Ag at 2.77 Å and 1 Sc at 2.98 Å [AgSe₄, with angles of 84, 96, 120 and 129°]", "Sc1": "6 Se (2 at 2.66 and 4 at 2.70 Å) [ScSe₆ octahedron, angles 87 to 93°]", "Sc2": "6 Se at 2.69 to 2.75 Å and 1 Ag at 2.98 Å [ScSe₆ octahedron, angles 87 to 97°]", "Se1": "4 Sc (1 at 2.66, 1 at 2.69 and 2 at 2.70 Å) and 1 Cs at 4.36 Å", "Se2": "3 Ag (1 at 2.59 and 2 at 2.93 Å), 2 Sc at 2.74 Å and 2 Cs at 3.73 Å", "Se3": "1 Ag at 2.58 Å, 3 Sc (2 at 2.70 and 1 at 2.75 Å) and 2 Cs at 4.14 Å"}, "shortest_distances_of_other_pairs_Å": {"Sc–Sc": 3.85}, "lowest_mixture_of_other_formulas": [{"formula": "CsSc3Se5", "space_group": "Pnma", "share_of_atoms": 0.75, "formation_energy_eV_per_atom": -1.97, "structure_is_by_analogy": true}, {"formula": "Ag2Se", "space_group": "P2_12_12_1", "share_of_atoms": 0.25, "formation_energy_eV_per_atom": -0.125, "structure_is_from": "the Materials Project"}], "energy_above_that_mixture_meV_per_atom": 21}, "notes_on_the_results": {"notes": ["Through its 4 Se, Ag shares a face with 1 Sc, edges with 2 Ag, and corners with 2 Ag (Ag–Se–Ag 84°) and 6 Sc. Through its 6 Se, Sc1 shares edges with 6 Sc, and corners with 4 Ag and 2 Sc (Sc–Se–Sc 173°). Through its 6 Se, Sc2 shares a face with 1 Ag, edges with 6 Sc, and corners with 4 Ag and 1 Sc (Sc–Se–Sc 173°). That count leaves out Cs.", "No moments survive from a start with parallel spins.", "The band gap is indirect, from Γ to the zone-boundary point k = (0.5, 0.5, 0). The least direct gap lies at the zone-boundary point k = (1, 0, 0). Here k is in the reciprocal axes of the conventional cell."], "on_the_method": {"known_error": "On compounds with a large volume per atom in our tests, it missed measured formation enthalpies by 0.06 eV per atom and volumes by 1.7% on average. Its competing phases and elements may have used any of our builds. Put on one zero, their energies agreed within 0.13 meV per atom in nine of ten, but about one magnetic run in fifty ended in another state."}}, "run_times": {"relaxation_and_ground_state": ["The learned potential PET-MAD, first guess at the structure, which DFT may not use (12 atoms): 9 s on 4 vCPUs (AMD EPYC).", "r²SCAN+rVV10 single point (12 atoms, 36 k-points, spin-polarised): 29 s on 4 vCPUs (Intel Xeon).", "r²SCAN+rVV10 single point (12 atoms, 120 k-points): 7 s on 16 vCPUs (Intel Xeon).", "r²SCAN+rVV10 relaxation (12 atoms, 36 k-points, 6 steps): 11 s on 16 vCPUs (Intel Xeon).", "r²SCAN+rVV10 single point with band energies, 2 runs (12 atoms, 36 k-points): 8 s (bands at 52 k-points) and 15 s (bands at 82 k-points) on 16 vCPUs.", "Together these used 13 vCPU-minutes."]}}